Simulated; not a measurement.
{"formula": "Na2YScO4", "space_group": "P2/m", "property": "spin–orbit splittings at the band edges", "method": {"name": "r²SCAN with spin–orbit coupling", "program": "dft", "known_error": "In our tests on 11 semiconductors with no atom heavier than tellurium, r²SCAN's split-off energies were typically 5% under the measured ones (in Carrier and Wei, arXiv:cond-mat/0403409), while its gaps are usually too narrow, and its spin splittings have had only one test against measurement (Sakano et al., arXiv:1205.3005)."}, "notes": ["The bands, and so the gap, were made self-consistent with spin–orbit coupling, with no atom moved.", "The crystal has an inversion, which with time reversal keeps every level twofold, so no band's spins are split.", "Coordinates of k are in the reciprocal axes of the conventional cell.", "The remaining notes are on the crystal's structure and ground state.", "The gap in r²SCAN is typically 20 to 30% too narrow, by our tests."], "structure": {"cell": {"a": 5.686, "b": 3.283, "c": 5.769, "beta": 109.2}, "sites": [["Na", "1a", 0, 0, 0], ["Na", "1e", 0.5, 0.5, 0], ["Y", "1f", 0, 0.5, 0.5], ["Sc", "1g", 0.5, 0, 0.5], ["O", "2m", 0.2513, 0, 0.7101], ["O", "2n", 0.2762, 0.5, 0.293]], "relaxed_in": "r²SCAN", "starting_structure": "a calculated one from the Alexandria database"}, "values": {"r²SCAN_gap_without_the_coupling_eV": 4.63, "r²SCAN_gap_with_the_coupling_eV": 4.62, "valence_top_at": "Γ", "conduction_bottom_at": "zone-boundary point k = (0.5, 0.5, −0.5)", "valence_spin_splitting_meV": 0, "valence_spin_splitting_coefficient_α_eV_Å": 0, "conduction_spin_splitting_meV": 0, "conduction_spin_splitting_coefficient_α_eV_Å": 0}, "ground_state": {"method": "r²SCAN", "program": "dft", "energy_above_hull_meV_per_atom": 30, "magnetic_order": "none"}, "notes_on_the_results": {"notes": ["Without the coupling, the valence edge at Γ has three levels within 207 meV. With it, the second pair of levels there lies 51 meV lower than the first, and the third 219 meV lower. The closest fit to one threefold level has a split-off energy of 59 meV. That doesn't count as a value, since unrelated levels can fit an energy so far under their spread by chance.", "Without the coupling, the conduction edge isn't a threefold level that lies clear of the other bands, so it gets no split-off energy."]}, "run_times": {"this_property": ["r²SCAN+SOC single point with band energies (8 atoms, 96 k-points, with a search for the band edges over many further k-points): 10 s on 16 vCPUs (Intel Xeon)."]}}